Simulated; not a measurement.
{"formula": "Li10PbSi2O10", "space_group": "C2/m", "property": "relaxed structure and formation energy", "method": {"name": "r²SCAN", "program": "dft", "known_error": "On oxides and halides in our tests, it missed measured formation enthalpies by 0.07 eV per atom and volumes by 1% on average. Its competing phases and elements may have used any of our builds. Put on one zero, their energies agreed within 0.13 meV per atom in nine of ten, but about one magnetic run in fifty ended in another state."}, "notes": ["A learned potential took the relaxation's first steps, and DFT finished it. No distortion of lower symmetry was looked for, except any that an order of spins or orbitals brings, so the crystal may be unstable against one.", "The values with spin–orbit coupling rest on a further run, with no atom moved. All the others leave it out.", "The hull is built from a list of measured and predicted phases of these elements, in the same method. Most of those were relaxed by a learned potential and then loosely by DFT, which in a few left the potential's cell as it was.", "Without spin–orbit coupling, which lowers free atoms of Tl, Pb, Bi and Po, the cohesive energy is too high.", "A label such as Li1 counts that element's sites, in the structure's order.", "The formation energy is relative to bcc Li, fcc Pb, diamond Si and O₂ molecules.", "Our list of phases has no other structure of this formula, so none was compared.", "The gap in r²SCAN is typically 20 to 30% too narrow, by our tests.", "With spin–orbit coupling a gap in r²SCAN is usually too narrow, so it needn't be nearer the real one than the gap without."], "values": {"formation_energy_eV_per_atom": -2.364, "energy_above_hull_meV_per_atom": 2, "cohesive_energy_eV_per_atom": 4.81, "band_gap_eV": 3.43, "gap_is_direct": true, "least_direct_gap_eV": 3.43, "density_g_per_cm3": 3.61, "volume_Å3_per_atom": 9.85, "magnetic_order": "none", "formation_energy_with_spin_orbit_eV_per_atom": -2.354, "band_gap_with_spin_orbit_eV": 3.28, "least_direct_gap_with_spin_orbit_eV": 3.28, "dimensions_of_bonding": 3, "is_polar": false, "nearest_neighbours_Å": {"Si–O": 1.63, "Li–O": 1.84, "Pb–O": 2.2}, "neighbours": {"Li1": "5 O (4 at 1.97 to 2.02 and 1 at 2.68 Å) and 4 Li (2 at 2.51, 1 at 2.57 and 1 at 2.63 Å)", "Li2": "5 O (1 at 2.01, 2 at 2.22 and 2 at 2.31 Å) [LiO₅ square pyramid]", "Li3 and Li6": "4 O at 1.86 to 2.04 Å [LiO₄, with angles of 81 to 122°]", "Li4": "4 O (2 at 1.89, 1 at 1.95 and 1 at 2.43 Å) [LiO₄, with angles of 89, 109, 129 and 134°]", "Li5": "5 O (4 at 1.99 to 2.08 and 1 at 2.64 Å) and 3 Li (1 at 2.41, 1 at 2.51 and 1 at 2.58 Å)", "Li7": "4 O (1 at 1.84, 1 at 1.89 and 2 at 1.97 Å) [LiO₄ tetrahedron, angles 102 to 119°]", "Pb": "3 O (1 at 2.20 and 2 at 2.28 Å) [PbO₃ trigonal pyramid]", "Si1 and Si2": "4 O at 1.63 to 1.66 Å [SiO₄ tetrahedron]", "O1": "4 Li (2 at 1.98 and 2 at 2.08 Å) and 2 Pb at 2.28 Å", "O2, O4 and O8": "1 Si at 1.64 to 1.66 Å and 4 Li at 1.86 to 2.22 Å", "O3": "1 Si at 1.65 Å and 5 Li (2 at 2.01, 2 at 2.02 and 1 at 2.68 Å)", "O5": "1 Si at 1.63 Å and 4 Li (2 at 1.84, 1 at 1.90 and 1 at 2.43 Å)", "O6": "5 Li (2 at 1.92, 1 at 1.95 and 2 at 1.99 Å) and 1 Pb at 2.20 Å", "O7": "1 Si at 1.63 Å and 5 Li (3 at 1.89 to 2.04, 1 at 2.31 and 1 at 2.64 Å)"}, "shortest_distances_of_other_pairs_Å": {"Li–Li": 2.37, "Li–Si": 2.5, "Li–Pb": 2.84, "Pb–Pb": 3.43, "Pb–Si": 3.6, "Si–Si": 3.87}, "lowest_mixture_of_other_formulas": [{"formula": "Li4SiO4", "space_group": "P-1", "share_of_atoms": 0.587, "formation_energy_eV_per_atom": -2.551, "structure_is_from": "the Materials Project"}, {"formula": "Li8SiO6", "space_group": "P6_3cm", "share_of_atoms": 0.326, "formation_energy_eV_per_atom": -2.328, "structure_is_from": "the Materials Project"}, {"formula": "PbO", "space_group": "P4/nmm", "share_of_atoms": 0.087, "formation_energy_eV_per_atom": -1.248, "structure_is_from": "the Materials Project"}], "energy_above_that_mixture_meV_per_atom": 2}, "structure": {"cell": {"a": 29.727, "b": 6.039, "c": 5.116, "beta": 99.46}, "sites": [["Li", "4i", 0.0078, 0, 0.7602], ["Li", "4i", 0.1761, 0, 0.4298], ["Li", "4i", 0.2298, 0, 0.1358], ["Li", "4i", 0.368, 0, 0.5137], ["Li", "8j", 0.0641, 0.214, 0.2298], ["Li", "8j", 0.1318, 0.2801, 0.0376], ["Li", "8j", 0.1949, 0.2586, 0.793], ["Pb", "4i", 0.461, 0, 0.2118], ["Si", "4i", 0.1005, 0, 0.6956], ["Si", "4i", 0.2807, 0, 0.6882], ["O", "4g", 0, 0.2501, 0], ["O", "4i", 0.0506, 0, 0.5031], ["O", "4i", 0.0946, 0, 0.01], ["O", "4i", 0.2277, 0, 0.739], ["O", "4i", 0.2856, 0, 0.3762], ["O", "4i", 0.4082, 0, 0.8566], ["O", "8j", 0.1298, 0.2186, 0.6437], ["O", "8j", 0.1937, 0.2741, 0.1756]], "relaxed_in": "r²SCAN", "before_relaxation": {"source": "a calculated one from the Materials Project", "space_group": "C2/m", "cell": {"a": 30.067, "b": 6.114, "c": 5.175, "beta": 99.68}, "sites": [["Li", "4i", 0.0078, 0, 0.7597], ["Li", "4i", 0.1757, 0, 0.4231], ["Li", "4i", 0.2306, 0, 0.1364], ["Li", "4i", 0.3678, 0, 0.514], ["Li", "8j", 0.0647, 0.2138, 0.2298], ["Li", "8j", 0.1318, 0.2815, 0.0337], ["Li", "8j", 0.1948, 0.257, 0.7891], ["Pb", "4i", 0.4614, 0, 0.2111], ["Si", "4i", 0.1005, 0, 0.6946], ["Si", "4i", 0.2809, 0, 0.6907], ["O", "4g", 0, 0.2482, 0], ["O", "4i", 0.0505, 0, 0.5028], ["O", "4i", 0.0952, 0, 0.0095], ["O", "4i", 0.2277, 0, 0.7362], ["O", "4i", 0.2865, 0, 0.3801], ["O", "4i", 0.4079, 0, 0.857], ["O", "8j", 0.1296, 0.2182, 0.6408], ["O", "8j", 0.1939, 0.2741, 0.1713]]}}, "notes_on_the_results": {"notes": ["Through its 4 to 5 O, each Li shares edges with 2 to 6 Li, 0 to 1 Pb and 0 to 1 Si, and corners with 4 to 11 Li (Li–O–Li 86 to 168°), 0 to 4 Pb and 1 to 4 Si. Through its 3 O, Pb shares edges with 2 Li and 1 Pb, and corners with 9 Li. Through its 4 O, Si1 shares edges with 6 Li, and corners with 7 Li. Through its 4 O, Si2 shares corners with 16 Li.", "The relaxed crystal is itself among the listed phases, one from the Materials Project, and the Materials Project or the COD lists a sample in its space group.", "No moments survive from a start with parallel spins.", "The band gap is direct, at the zone-boundary point k = (0.5, 0.5, 0). Here k is in the reciprocal axes of the conventional cell."]}, "run_times": {"relaxation_and_ground_state": ["The learned potential PET-MAD, first guess at the structure, which DFT may not use (46 atoms): 13 s on 4 vCPUs (AMD EPYC).", "r²SCAN single point, 2 runs (46 atoms): 11 s (25 k-points, spin-polarised) and 12 s (96 k-points) on 16 vCPUs (AMD EPYC).", "r²SCAN single point (46 atoms, 20 k-points): 17 s on 4 vCPUs (AMD EPYC).", "r²SCAN relaxation (46 atoms, 25 k-points, 6 steps): 11 s on 16 vCPUs (AMD EPYC).", "r²SCAN single point with band energies, 2 runs (46 atoms, 25 k-points): 11 s (bands at 17 k-points) and 21 s (bands at 53 k-points) on 16 vCPUs (AMD EPYC).", "r²SCAN+SOC single point with band energies, 2 runs (46 atoms, 20 k-points): 28 s (bands at 11 k-points) and 32 s (with a search for the band edges over many further k-points) on 16 vCPUs (AMD EPYC).", "Together these used 36 vCPU-minutes."]}}